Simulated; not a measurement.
{"formula": "AgScTe2", "space_group": "P-3m1", "property": "Seebeck coefficient against doping and temperature", "of": {"carriers": "holes"}, "method": {"name": "Boltzmann equation at a constant relaxation time, on r²SCAN's bands with spin–orbit coupling and without rVV10", "program": "The DFT code and BoltzTraP2 26.3.1", "known_error": "In our tests on 18 doped crystals with gaps under 1 eV in r²SCAN, it missed 76 measured coefficients by 24 μV/K in the median, and nine in ten by under 100."}, "notes": ["BoltzTraP2 interpolated the bands from 193 k-points that symmetry leaves distinct, and misses further points near the edges by about 2 meV.", "The undoped values hang on the gap, and the coefficient above all on the assumption that electrons and holes have the same relaxation time.", "Each mass is that of one parabolic band with as many holes and the same conductivity or Seebeck coefficient. Those are of the holes alone, and count the undoped crystal's own among them.", "The values without an axis are for grains of all orientations side by side.", "While one sign of carrier conducts, the coefficient depends on how the relaxation time changes with energy, and not on its length. The second set of values has scattering in proportion to the density of states, which in doped crystals missed measurements by more, nearly always falling short, and sometimes had the wrong sign.", "Doping only moves the Fermi level in the static crystal's bands, which is crude at 10²¹ per cm³. Phonon drag and polarons are left out, and whether the crystal can be so doped or so heated isn't calculated.", "The remaining notes are on the crystal's structure and ground state.", "r²SCAN+rVV10 puts Cu's and Ag's filled d levels too high, so such a compound's gap is typically 0.6 to 1.1 eV too narrow, and can close.", "With spin–orbit coupling a gap in r²SCAN+rVV10 is usually too narrow, so it needn't be nearer the real one than the gap without."], "caution": "Some of these results are doubtful; see the notes after them.", "values": {"net_doping_per_cm3": [1e+18, 1e+19, 1e+20, 1e+21], "seebeck_coefficient_microvolt_per_K": {"300 K": [222, 122, 37, null], "600 K": [59, 130, 87, null], "900 K": [33, 68, 142, null]}, "seebeck_coefficient_with_scattering_by_density_of_states_microvolt_per_K": {"300 K": [218, 76, 6, null], "600 K": [154, 120, 17, null], "900 K": [116, 107, 39, null]}, "seebeck_coefficient_by_axis_microvolt_per_K": {"a": {"300 K": [227, 122, 36, null], "600 K": [67, 132, 80, null], "900 K": [28, 61, 127, null]}, "c": {"300 K": [183, 126, 42, null], "600 K": [9, 117, 128, null], "900 K": [65, 106, 217, null]}}, "conductivity_over_relaxation_time_1e18_per_ohm_m_s": {"300 K": [0.19, 1.3, 9.0, null], "600 K": [1.1, 1.6, 8.6, null], "900 K": [3.1, 3.3, 8.0, null]}, "conductivity_over_relaxation_time_by_axis_1e18_per_ohm_m_s": {"a": {"300 K": [0.25, 1.8, 12, null], "600 K": [1.5, 2.1, 11, null], "900 K": [4.0, 4.2, 10, null]}, "c": {"300 K": [0.065, 0.46, 3.4, null], "600 K": [0.45, 0.6, 3.5, null], "900 K": [1.3, 1.4, 4.0, null]}}, "undoped_seebeck_coefficient_microvolt_per_K": {"300 K": 105, "600 K": 44, "900 K": 29}, "undoped_seebeck_coefficient_with_scattering_by_density_of_states_microvolt_per_K": {"300 K": 272, "600 K": 158, "900 K": 117}, "undoped_seebeck_coefficient_by_axis_microvolt_per_K": {"a": {"300 K": 124, "600 K": 53, "900 K": 24}, "c": {"300 K": -19, "600 K": -9, "900 K": 60}}, "undoped_conductivity_over_relaxation_time_1e18_per_ohm_m_s": {"300 K": 0.1, "600 K": 1.1, "900 K": 3.1}, "undoped_conductivity_over_relaxation_time_by_axis_1e18_per_ohm_m_s": {"a": {"300 K": 0.13, "600 K": 1.4, "900 K": 3.9}, "c": {"300 K": 0.042, "600 K": 0.44, "900 K": 1.3}}, "undoped_carriers_of_each_sign_per_cm3": {"300 K": 5.2e+17, "600 K": 6.7e+18, "900 K": 2.3e+19}, "fermi_level_below_the_valence_band_top_eV": {"300 K": [-0.01, 0.07, 0.28, null], "600 K": [0.01, 0.05, 0.26, null], "900 K": [0.05, 0.07, 0.22, null]}, "conductivity_mass_in_electron_masses": {"300 K": [0.19, 0.21, 0.31, null], "600 K": [0.23, 0.24, 0.33, null], "900 K": [0.29, 0.3, 0.36, null]}, "seebeck_mass_in_electron_masses": {"300 K": [0.21, 0.21, 0.26, null], "600 K": [0.23, 0.23, 0.33, null], "900 K": [0.31, 0.32, 0.45, null]}, "highest_power_factor_over_relaxation_time_1e10_W_per_m_K2_s": {"300 K": 13, "600 K": 34, "900 K": 59}, "doping_at_that_power_factor_per_cm3": {"300 K": 5e+20, "600 K": 6e+20, "900 K": 8e+20}, "seebeck_coefficient_at_that_power_factor_microvolt_per_K": {"300 K": 67, "600 K": 100, "900 K": 122}, "with_a_coefficient_of_at_least_100_microvolt_per_K": {"highest_power_factor_over_relaxation_time_1e10_W_per_m_K2_s": {"300 K": 2.0}, "doping_at_that_power_factor_per_cm3": {"300 K": 8e+18}, "seebeck_coefficient_at_that_power_factor_microvolt_per_K": {"300 K": 134}}, "gap_of_these_bands_eV": 0.15}, "structure": {"cell": {"a": 4.185, "c": 6.857}, "sites": [["Ag", "1a", 0, 0, 0], ["Sc", "1b", 0, 0, 0.5], ["Te", "2d", "1/3", "2/3", 0.2563]], "relaxed_in": "r²SCAN+rVV10", "starting_structure": "a calculated one from the Alexandria database"}, "ground_state": {"method": "r²SCAN+rVV10", "program": "dft", "energy_above_hull_meV_per_atom": 4, "magnetic_order": "none"}, "notes_on_the_results": {"notes": ["The undoped crystal's own electrons and holes change the coefficient by 10 μV/K or more up to 10¹⁸ per cm³ at 300 K, up to 10¹⁹ at 600 K and up to 10²⁰ at 900 K, and the second set's often at heavier doping and lower temperature too. Those values hang on the gap, and on giving electrons and holes the same relaxation time. r²SCAN usually makes a gap too narrow. HSE06 gives these bands a gap of 0.52 eV.", "The bands have a gap of 0.15 eV, against a gap of 0.41 eV without spin–orbit coupling.", "Within 0.3 eV of their top, the valence bands have maxima at A (one valley). Valleys with a barrier of under 15 meV between them count as one.", "A null Seebeck coefficient at one doping is where the Fermi level would lie over 0.5 eV beyond the gap, which wasn't calculated.", "The highest power factor is sought among the dopings of 10¹⁷ to 10²¹ per cm³ that give the coefficient the carriers' own sign, and leave the Fermi level within 0.5 eV of the gap. At 300, 600 and 900 K it is still rising at one of those limits. At 300 K its coefficient is under 100 μV/K in size, so the carriers' own conduction of heat would leave a poor thermoelectric."]}, "run_times": {"this_property": ["r²SCAN single point, 2 runs (4 atoms): 6 s (144 k-points) and 7 s (450 k-points) on 4 vCPUs (AMD EPYC).", "r²SCAN single point with band energies, 3 runs (4 atoms, 288 k-points): from 6 s (bands at 15 k-points) to 11 s (bands at 174 k-points) on 4 vCPUs (AMD EPYC), summing to 24 s.", "r²SCAN+SOC single point with band energies, 3 runs (4 atoms, 240 k-points): from 6 s (bands at 56 k-points) to 11 s (bands at 116 k-points) on 16 vCPUs (AMD EPYC), summing to 26 s.", "BoltzTraP2, band interpolation and Boltzmann transport (4 atoms, 5 bands, 193 irreducible k-points): 7 s on 4 vCPUs (AMD EPYC).", "BoltzTraP2, band interpolation and search for valleys (4 atoms, 5 bands, 193 irreducible k-points): 4 s on 4 vCPUs (AMD EPYC).", "Together these used 10 vCPU-minutes."]}}